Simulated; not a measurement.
{"formula": "ZnFe2O4", "space_group": "Fd-3m", "property": "the paramagnet's gap, local moments and mass enhancement, from its d electrons' repulsion", "method": {"name": "DFT+DMFT, starting from the crystal as relaxed in r²SCAN+U (U = 2.5 eV on Fe)", "program": "w2dynamics 1.1.5; Quantum ESPRESSO 7.5; TRIQS 4.0.2", "settings": {"double_counting": "following", "kelvin": 600, "anion_u": true}, "run_in": "PBEsol+DMFT at 600 K", "by_quantity": ["band gap: PBEsol+DMFT at 600 K, paramagnetic"], "in_general": "Dynamical mean-field theory solves open d shells' density–density repulsion by quantum Monte Carlo, without magnetic order, spin–orbit coupling or correlations between atoms. It starts from DFT, with a fixed U lowering anions' p levels. U is from linear response (±0.5 eV), and J 70% of the atom's. Gaps are mostly within 1 eV of measurement (Fe₂O₃'s is nearly doubled), γ within about threefold. Some Mott insulators stay metallic. Its bands are r²SCAN's, or PBEsol's if that loop fails, lets a d count run away or loses a high spin. In our tests its gaps on r²SCAN's and PBEsol's bands differed by up to about 0.8 eV, either way. On r²SCAN's its γ was lower in 9 of 10 metals, typically by 15%, and so further below measurement in 8. On r²SCAN's bands over a third of the high-spin oxides of Mn, Fe and Co didn't settle, and so got no values. On PBEsol's, the fluoride MnF₂'s gap is 2 to 4 eV too narrow. Quantum ESPRESSO gives the bands and U. TRIQS gives the orbitals and lattice sums, and w2dynamics the Monte Carlo, which TRIQS repeats. Our own scripts run the loop, fit the self-energy, and derive gaps, masses and γ.", "caveats": ["A broad band may give none, though it holds many states. The gap is found from a self-energy that is continued from imaginary frequencies, so gaps that differ by under about 0.4 eV may differ only by noise.", "Hund's coupling, the double counting and the use of a U on anions were chosen here to suit measured gaps, masses and heat capacities, perhaps including this crystal's."]}, "values": {"paramagnet's_state_by_DMFT_(insulator_semimetal_bad_metal_damped_metal_or_Fermi_liquid)": "insulator", "paramagnet's_gap_by_DMFT_in_eV": 4.2, "magnetic_ions'_share_of_the_states_at_the_poorer_edge_of_the_gap_by_DMFT_taken_as_0_if_there_is_no_gap_or_a_wide_band_sets_it_in_%": 43, "mass_enhancement_by_DMFT": null, "electronic_heat_capacity_coefficient_γ_by_DMFT_per_formula_unit_in_mJ/(mol_K²)": null, "paramagnet's_largest_lasting_local_moment_along_one_axis_by_DMFT_in_μB": 4.7, "largest_instantaneous_local_moment_along_one_axis_by_DMFT_in_μB": 4.75}, "structure": {"origin_choice": 2, "cell": {"a": 8.449}, "sites": [["Zn", "8a", 0.125, 0.125, 0.125], ["Fe", "16d", 0.5, 0.5, 0.5], ["O", "32e", 0.26, 0.26, 0.26]], "relaxed_in": "r²SCAN+U (U = 2.5 eV on Fe)", "starting_structure": "a measured one from the Crystallography Open Database"}, "notes_on_the_results": {"notes": ["DFT+DMFT of the paramagnet at 600 K, by w2dynamics and TRIQS on Quantum ESPRESSO's PBEsol bands without spin. The p levels are lowered by a fixed U, from linear response in other compounds: 8 eV on O. The d shells have U from linear response and J at 70% of the free atom's: 7.2 and 0.82 eV for Fe. r²SCAN's bands were tried first, but the loop didn't settle in two runs.", "The paramagnet is an insulator, with a gap of 4.2 eV, where the bands have none. In their nearest 0.5 eV, the main bodies of states are 43% Fe d on the filled side and 97% Fe d on the empty one. They begin 0.2 eV further apart than the gap's edges, so the few states that set it may be of another kind.", "Fe's d shell holds 5.26 electrons with its share of the bonds (6.11 in the bands), and that number fluctuates by ±0.48. Electrons in each orbital, lowest level first: t₂g 1.02; t₂g 1.03 × 2; eg 1.09 × 2.", "Fe's moment is 4.75 μB at any instant, as a root mean square along one axis, and 4.73 μB of that lasts rather than being screened. Its d states peak at about −2.4, +2.5 and +3.1 eV from the middle of the gap. Peaks that lie over 1 eV away are rough, and may merge. A broad band may give none, though it holds many states. The gap is found from a self-energy that is continued from imaginary frequencies, so gaps that differ by under about 0.4 eV may differ only by noise."], "on_the_method": {"caveats": ["In their nearest 0.5 eV, the main bodies of states are 43% Fe d on the filled side and 97% Fe d on the empty one. They begin 0.2 eV further apart than the gap's edges, so the few states that set it may be of another kind."]}}, "run_times": {"this_calculation": ["Quantum ESPRESSO, DFPT@PBEsol linear-response Hubbard U with its ground state (14 atoms, 1 perturbed atom, coarse k- and q-meshes): 13 min on 16 vCPUs (AMD EPYC)."]}}